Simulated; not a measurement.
{"formula": "TaFeRu2", "space_group": "P4/mmm", "property": "optical response and colour of a metal", "method": {"name": "r²SCAN", "program": "dft", "known_error": "In our tests on 21 metals, its reflectance near 633 nm missed the measured one by 4 percentage points in the median, but by 19 to 28 in copper, TiN and AuAl₂, and in an earlier test by 38 in VN."}, "notes": ["The spectrum is that of independent particles, without local fields or spin–orbit coupling. The free electrons' damping isn't calculated, but taken as 0.1 eV. The transitions between bands are smeared by 0.1 eV, and their lifetimes, which would smooth peaks and dips, are left out.", "A reflectance is a flat surface's at normal incidence, and the colour is that of its mirror reflection in daylight. They and ε are means over polarisations. The film is free-standing and has that mean ε, and the sunlight is AM1.5G. The sphere is far smaller than the wavelength, and a value for a range is a mean over photon energy.", "These are the figures of the magnetic order that is given, and can change much with that order. The plasma energy and colour can be far off if the moments are false.", "The lowest plasmon is taken as the first energy at which ε₁ rises through zero with an ε₂ under 2, or under 5 if that zero is sharp. The strongest peak of energy loss can lie far higher. Over 8 eV ε₁ often grazes zero, so the plasmon can be many eV wide, and another zero could have counted. Its energy hasn't been tested against measurement.", "The remaining notes are on the crystal's structure and ground state.", "r²SCAN puts the magnetic metals Cr, Fe and Co too low in energy beside many of their compounds, so one that has been made can seem unstable, most of all where that element is among its competing phases.", "r²SCAN can give a metal moments that are too large, or that the real one lacks, and can choose the wrong order."], "caution": "The crystal's structure or ground state is in some doubt; see the notes after the results.", "values": {"unscreened_plasma_energy_of_free_electrons_eV": 3.78, "least_unscreened_plasma_energy_over_polarisations_eV": 2.56, "polarisation_of_plasmon_and_onset": "across c", "lowest_plasmon_eV": 14.97, "interband_onset_eV": null, "reflectance_percent": {"450 nm": 58, "550 nm": 61, "633 nm": 60, "650 nm": 60}, "permittivity_at_633_nm": {"ε1": 16, "ε2": 39}, "interband_ε2": {"0.5 eV": 23, "0.75 eV": 20, "1 eV": 33, "1.25 eV": 26, "1.5 eV": 27, "2 eV": 39, "3 eV": 27, "5 eV": 15}, "colour_CIELAB": {"L*": 82, "a*": -1, "b*": 2, "C*": 2}, "sunlight_absorbed_by_an_opaque_piece_percent": 42, "daylight_through_a_10_nm_film_percent": 11, "width_of_hyperbolic_range_eV": 0.0, "absorption_of_a_small_sphere_in_water_um2_per_um3": {"400 to 700 nm": 7.7, "700 to 1350 nm": 2.8}, "mean_interband_ε2_from_800_to_2500_nm": 26}, "structure": {"cell": {"a": 3.112, "c": 6.017}, "sites": [["Ta", "1a", 0, 0, 0], ["Fe", "1b", 0, 0, 0.5], ["Ru", "2h", 0.5, 0.5, 0.2562]], "relaxed_in": "r²SCAN", "starting_structure": "a calculated one from the Open Quantum Materials Database"}, "ground_state": {"method": "r²SCAN", "program": "dft", "energy_above_hull_meV_per_atom": 26, "magnetic_order": "antiferromagnetic", "kind_of_order_is_decided_in_this_method": false}, "notes_on_the_results": {"notes": ["The free electrons' plasma energy is 3.78 eV (4.3 across c and 2.6 along c). The plasmon is given for light polarised across c, where the crystal conducts best. That polarisation's ε₁ first rises through zero at 0.72 eV, but with an ε₂ of 25 that is too damped to count as a plasmon. The lowest zero that is sharp, or has little loss, is the plasmon at 14.97 eV.", "Up to 8 eV, the mean ε₂ of the transitions between bands has local peaks of 32 at 1.0 eV and 39 at 2.0 eV. For light polarised across c, the ε₂ of the transitions between bands is already over 1 at 0.3 eV, the lowest energy that is looked at, so no onset is given. A clear window, in which it stays under 1 just above the plasmon, is looked for only where the plasmon lies under 5 eV.", "At 633 nm, depending on the polarisation, it reflects 59% across c and 63% along c, a contrast of 4 points.", "The absorption of a small sphere of it in water has no strong, clear peak between 0.5 and 5 eV, but rises to 36 μm² per μm³ by 5 eV. The sphere's plasmon needs ε₁ near −3.5 and a small ε₂.", "From 3.05 eV to 3.85 eV, ε₁ is negative for one polarisation and positive for another, and that is the widest of several such stretches. But to count as hyperbolic it has to be larger in size than ε₂ in both, and no such range is 0.05 eV wide. Within that stretch it comes nearest at 3.23 eV, where ε is −4.8 + 28i across c and 3.6 + 22i along c.", "The remaining notes are on the crystal's structure and ground state.", "The crystal lies 26 meV per atom above another structure of this formula, one from the Materials Project in space group Fm-3m.", "The magnetic order is undecided, since the lowest states are too close to rank with confidence."]}, "run_times": {"this_property": ["r²SCAN single point with independent-particle optics (8 atoms, 1,800 k-points, 900-point k-mesh for the optics, 139 bands, k·p interpolation between the k-points, spin-polarised): 1.8 min on 16 vCPUs (Intel Xeon)."]}}